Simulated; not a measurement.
{"formula": "NaLiTe", "space_group": "Pnma", "property": "band gap", "method": {"name": "HSE06, without phonons or spin–orbit coupling, but for the values that name the coupling", "program": "dft", "known_error": "In our tests on 150 semiconductors to which it gave 1 to 4 eV, HSE06 missed the measured gap by 0.3 eV on average, and was up to about 1 eV too narrow in ionic ones."}, "notes": ["The change that spin–orbit coupling makes to the gap is from HSE06 made self-consistent with it.", "In our tests on 16 gaps under 4 eV, HSE06 with the coupling was 0.2 eV narrower than measured on average, and it can be 1 eV narrower in an ionic crystal."], "values": {"band_gap_eV": 3.23, "gap_type": "direct", "valence_top_at": "Γ", "conduction_bottom_at": "Γ", "least_direct_gap_eV": 3.23, "band_gap_with_spin_orbit_eV": 2.98, "least_direct_gap_with_spin_orbit_eV": 2.98}, "structure": {"cell": {"a": 7.641, "b": 4.565, "c": 8.29}, "sites": [["Na", "4c", 0.0151, 0.25, 0.1855], ["Li", "4c", 0.1428, 0.25, 0.5711], ["Te", "4c", 0.2738, 0.25, 0.8921]], "relaxed_in": "r²SCAN+rVV10", "starting_structure": "a measured one from the Crystallography Open Database"}, "ground_state": {"method": "r²SCAN+rVV10", "program": "dft", "energy_above_hull_meV_per_atom": 0, "band_gap_eV": 3.11, "band_gap_with_spin_orbit_eV": 2.89, "magnetic_order": "none"}, "run_times": {"this_property": ["HSE06 single point with band energies (12 atoms, 24 k-points, bands at 5 k-points): 11 s on 16 vCPUs (AMD EPYC).", "HSE06 single point (12 atoms, 18 k-points): 9 s on 16 vCPUs (AMD EPYC).", "HSE06+SOC single point (12 atoms, 18 k-points): 38 s on 16 vCPUs (AMD EPYC).", "Together these used 15 vCPU-minutes."]}}